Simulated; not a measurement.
{"formula": "Li3Pb2NpSe6", "space_group": "C2/m", "property": "altermagnetism and spin splitting", "method": {"name": "r²SCAN+rVV10", "program": "dft", "known_error": "Its classing of a given order agreed with a second analysis for all 137 antiferromagnets in our tests, so it is as sure as the calculated order and structure."}, "notes": ["These values belong to the calculated collinear order, which may well not be the real one, and another order would have others.", "The values leave out spin–orbit coupling.", "The remaining notes are on the crystal's structure and ground state.", "A partly filled 5f shell has several states in r²SCAN, and a calculation can end in one that is up to 0.1 eV per atom above the lowest, with another gap and another ranking of the magnetic orders.", "The moments on neptunium are the spins alone, without the orbital moment, which opposes the spin and is usually as large or larger. The real moments on neptunium, and their order, may be quite different, or they may vanish.", "r²SCAN+rVV10 can give a metal moments that are too large, or that the real one lacks, and can choose the wrong order."], "caution": "The crystal's structure or ground state is in some doubt; see the notes after the results.", "values": {"is_altermagnet": false, "largest_spin_moment_within_a_sphere_μB": 3.01}, "structure": {"cell": {"a": 7.185, "b": 12.405, "c": 6.87, "beta": 110.78}, "sites": [["Li", "2a", 0, 0, 0], ["Li", "4g", 0, 0.3275, 0], ["Pb", "4h", 0, 0.1659, 0.5], ["Np", "2d", 0, 0.5, 0.5], ["Se", "4i", 0.2745, 0, 0.7609], ["Se", "8j", 0.247, 0.3425, 0.766]], "relaxed_in": "r²SCAN+rVV10", "starting_structure": "a calculated one from the Alexandria database"}, "ground_state": {"method": "r²SCAN+rVV10", "program": "dft", "energy_above_hull_meV_per_atom": 48, "magnetic_order": "antiferromagnetic", "kind_of_order_is_decided_in_this_method": false}, "notes_on_the_results": {"notes": ["In the calculated order, spins are parallel out to 6.87 Å, and opposed in half of the Np–Np pairs at 7.17 Å and in all at 7.18 Å. The real crystal's pattern can be another.", "It isn't an altermagnet, since a translation takes one spin's atoms to the other's, which makes the two spins' bands the same at every k-point. None of the orders that were searched is one.", "The remaining notes are on the crystal's structure and ground state.", "The ground state's Fermi level lies about 0.4 eV below a gap of about 0.6 eV, with 2 holes between them for every 24 atoms. r²SCAN puts the filled 5f levels of neptunium too high and the empty ones too low, which can close a gap.", "Its orders lie further apart than couplings of spins could put them, mostly by their fillings of the 5f orbitals, so the order is in doubt."]}}